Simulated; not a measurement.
{"formula": "MnGeAsO", "space_group": "P4/nmm", "property": "magnetic moments under pressure", "method": {"name": "r²SCAN+rVV10, from cells of slightly less and more volume with the shape and atoms relaxed, at 0 K", "program": "dft", "known_error": "In our tests of r²SCAN on three strongly magnetic metals, the net moment's fall with pressure was within 12% of the measured one in two of them, but three times too small in YFe₂, and in 29 crystals whose d ln m/d ln V was 1 or more, another meta-GGA found no magnetic order in half, and typically differed by a factor of two in the rest."}, "notes": ["Its molecules, chains or layers are only weakly bound to one another, so the modulus, and any slope per GPa, is rough.", "The remaining notes are on the crystal's structure and ground state.", "r²SCAN+rVV10 can give a metal moments that are too large, or that the real one lacks, and can choose the wrong order."], "caution": "Some of these results are doubtful; see the notes after them.", "values": {"log_moment_slope_with_log_volume": 0.32, "hydrostatic_bulk_modulus_GPa": 32.4}, "structure": {"origin_choice": 2, "cell": {"a": 3.622, "c": 10.066}, "sites": [["Mn", "2a", 0.75, 0.25, 0], ["Ge", "2c", 0.25, 0.25, 0.3981], ["As", "2c", 0.25, 0.25, 0.8354], ["O", "2b", 0.75, 0.25, 0.5]], "relaxed_in": "r²SCAN+rVV10", "starting_structure": "a calculated one from the Open Quantum Materials Database"}, "ground_state": {"method": "r²SCAN+rVV10", "program": "dft", "energy_above_hull_meV_per_atom": 471, "magnetic_order": "antiferromagnetic"}, "notes_on_the_results": {"notes": ["With 2% less and more volume (steps of 0.02 in ln V), and the shape and atoms relaxed, in the same magnetic order, the pressure changes by +0.69 and −0.61 GPa, which is a bulk modulus of 32.4 GPa. Each 1% of volume changes a by 0.19% and c by 0.63%.", "The integral of the spin density's size, which is 0.88 μB per atom, changes by −0.66% when squeezed and by +0.62% when stretched, so d ln m/d ln V is 0.32.", "In this method a strain lowers the structure's energy, so it is mechanically unstable, and these results are for it with its symmetry kept.", "The remaining notes are on the crystal's structure and ground state.", "The crystal's relaxation moved far from the starting structure.", "Another structure of this formula, one from OQMD in space group P4/nmm too but with its atoms arranged differently, lies 130 meV per atom below the crystal."]}, "run_times": {"this_property": ["r²SCAN+rVV10 relaxation in a fixed cell, 5 runs (8 atoms, 726 k-points, spin-polarised): from 19 s (1 step) to 41 s (3 steps) on 16 vCPUs (AMD EPYC), summing to 2.5 min."]}}